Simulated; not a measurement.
{"formula": "CaCu4Zn4", "space_group": "I4/m", "property": "plasma frequency and Fermi velocity", "method": {"name": "r²SCAN", "program": "The DFT code and BoltzTraP2 26.3.1", "known_error": "In our tests on 28 metals, its plasma frequencies missed the measured ones by 13% in the median and were mostly too high, most of all in the magnets Fe and FeSn, at 1.7 and 2.6 times the measured."}, "notes": ["BoltzTraP2 interpolated the bands from 527 irreducible k-points. The sums over the Fermi surface are at 300 K, without spin–orbit coupling. The plasma frequency is Drude's, unscreened. All electrons are taken to have one mean free path λ, which isn't calculated. Correlations that make electrons heavier are left out."], "structure": {"cell": {"a": 8.247, "c": 4.299}, "sites": [["Ca", "2a", 0, 0, 0], ["Cu", "8h", 0.0957, 0.3948, 0], ["Zn", "8h", 0.2199, 0.6686, 0]], "relaxed_in": "r²SCAN", "starting_structure": "a calculated one from the Alexandria database"}, "values": {"plasma_frequency_eV": 5.8, "rms_fermi_velocity_1e5_m_per_s": 7.34, "resistivity_times_mean_free_path_1e-16_ohm_m2": 11.8, "lowest_plasma_frequency_eV": 5.3, "highest_plasma_frequency_eV": 6.7, "resistivity_times_mean_free_path_along_best_axis_1e-16_ohm_m2": 9.3, "resistivity_times_mean_free_path_along_worst_axis_1e-16_ohm_m2": 13.7}, "ground_state": {"method": "r²SCAN", "program": "dft", "energy_above_hull_meV_per_atom": 81, "magnetic_order": "none"}, "notes_on_the_results": {"notes": ["The plasma frequency is 5.30 eV in the ab plane and 6.70 along c, with a root mean square of 5.80. On their own k-mesh, these sums have 0.39 states per eV and atom at the Fermi level.", "The resistivity times λ is 13.7 × 10⁻¹⁶ Ω m² in the ab plane and 9.30 along c, with a harmonic mean of 11.8."]}, "run_times": {"this_property": ["r²SCAN single point with band energies (9 atoms, 320 k-points, bands at 96 k-points): 31 s on 4 vCPUs (Intel Xeon).", "r²SCAN single point with band energies, 4 runs (9 atoms, 320 k-points): from 7 s (bands at 201 k-points) to 24 s (bands at 320 k-points) on 16 vCPUs, summing to 52 s.", "BoltzTraP2, band interpolation and Boltzmann transport, 3 runs (9 atoms, 4 bands): from 10 s (96 irreducible k-points) to 11 s (527 irreducible k-points) on 4 vCPUs (AMD EPYC), summing to 32 s.", "Together these used 18 vCPU-minutes."]}}